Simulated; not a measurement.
{"formula": "Sr8As5Br", "space_group": "I-4", "property": "orbital make-up of the electronic states", "method": {"name": "r²SCAN+rVV10, with Löwdin's projections of the states", "program": "our DFT code", "known_error": "In our tests on 61 crystals, our DFT code and VASP agreed within 0.05 eV on a centre and 1 point on a share nine times in ten, but another choice of orbitals often changes a share by 10 to 60% of itself, and typically moves a centre by 0.1 eV, or by 0.3 for an early metal's d and 0.7 for a metal's p."}, "notes": ["Our DFT code projects the states on free atoms' orbitals, made orthogonal by Löwdin's method, and our own script averages over energy, so counts and shares are approximate.", "A shell's centre is the mean energy of the middle 80% of its filled states, over all its element's atoms, and its marks are the means around their 10% and 90% points. Its count includes its share of the bonds, so a formally empty shell has one too.", "Energies are from the valence-band top, and states are counted down to −17 eV. A shell may have gaps between its marks, so its centre is a mean and needn't be a level. Weight in a distant band can pull a mark far out, and the centre too.", "The shares of the highest filled and the lowest empty state are means over any states that are degenerate with them. Those within 0.3 eV can differ, since a flatter band nearby can outweigh that state.", "The rest of the states lies in shells that aren't named, such as most elements' outer s, or in no orbital, as between the atoms. At the lowest empty state it is so large that the named shells are a poor description. Most metals' empty p shells aren't projected on, so their neighbours' counts and shares take in part of that weight.", "The empty d shell of Sr is projected on for the shares, and not for the counts.", "The d shell of Sr is wide enough to take in part of the neighbours' states, so its weight in the filled states can be too high.", "These states are calculated without spin–orbit coupling, which would split Br 4p.", "The remaining notes are on the crystal's structure and ground state.", "The gap in r²SCAN+rVV10 is typically 20 to 30% too narrow, by our tests."], "structure": {"cell": {"a": 9.457, "c": 9.433}, "sites": [["Sr", "8g", 0.0702, 0.3109, 0.9312], ["Sr", "8g", 0.0726, 0.17, 0.3067], ["As", "2a", 0, 0, 0], ["As", "8g", 0.1323, 0.2484, 0.6194], ["Br", "2c", 0, 0.5, 0.25]], "relaxed_in": "r²SCAN+rVV10", "starting_structure": "a calculated one, made by putting other elements into a structure from the Materials Project or the Crystallography Open Database and relaxing it with the learned potential PET-OMat"}, "values": {"filled_shells": {"As 4s": {"electrons_per_atom": 1.8, "centre_eV": -9.17, "lower_mark_eV": -9.4, "upper_mark_eV": -9.0}, "As 4p": {"electrons_per_atom": 5.0, "centre_eV": -1.11, "lower_mark_eV": -2.1, "upper_mark_eV": -0.4}, "Br 4p": {"electrons_per_atom": 5.7, "centre_eV": -5.21, "lower_mark_eV": -5.3, "upper_mark_eV": -5.0}}, "shares_within_0.3_eV_of_the_valence_band_top_percent": {"As 4p": 75, "Sr 4d": 21, "Br 4p": 1, "the rest": 3}, "shares_within_0.3_eV_of_the_conduction_band_bottom_percent": {"Sr 4d": 75, "As 4s": 3, "As 4p": 2, "Br 4p": 1, "the rest": 19}, "shares_of_the_highest_filled_state_percent": {"As 4p": 80, "Sr 4d": 15, "Br 4p": 2, "the rest": 3}, "shares_of_the_lowest_empty_state_percent": {"Sr 4d": 45, "As 4s": 13, "the rest": 42}}, "ground_state": {"method": "r²SCAN+rVV10", "program": "our DFT code", "energy_above_hull_meV_per_atom": 0, "magnetic_order": "none"}, "run_times": {"this_property": ["Our DFT code, r²SCAN+rVV10 single point with density of states, 2 runs (14 atoms, 4×4×4 k-mesh, 9×9×9 k-mesh for the density of states): 66 to 87 s each on 16 vCPUs.", "Of these, the runs added for the analysis of the shells (methods run: r²SCAN+rVV10) used 18 vCPU-minutes.", "Of these, the runs added for the analysis of the band edges (methods run: r²SCAN+rVV10) used 23 vCPU-minutes.", "A calculation may also rest on runs that weren't added for it."]}}